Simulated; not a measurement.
{"formula": "BeO", "space_group": "P6_3mc", "property": "a dopant's or impurity's charge states, levels and formation energy", "of": {"defect": "Cu on Be's site"}, "series": ["Guests on Be's site in BeO (P6_3mc)", "Cu on Be's site in different crystals"], "results": {"r²SCAN": {"method": {"name": "r²SCAN supercell at one k-point, searched from several starting structures in PBEsol, corrected for its size, and set against HSE06's band edges, with the energies of the states that are stable or nearly so from a larger supercell of 224 atoms", "program": "VASP 6.6.1 for the supercells and the alignment of the band edges, and our DFT code for the host's permittivities, gap in HSE06 and competing phases, with our own scripts for the search, the relaxations and the size correction", "known_error": "As it's run here, against 45 measured levels of 3d metals on a site (19 in Si or Ge), this method was 0.21 eV off on average, or 17% of the gap (101% at worst), and mostly too high, where guessing mid-gap is 24% off. Any that it didn't find in the gap (8) count as at its edge. That missed our pass mark, since it often mistook the change from one guest to another. As it's run here, 30 levels of 3d metals were 0.19 eV from measured ones on average, or 22% of their mean depth, and mostly too high. Any that it didn't find in the gap (1) count as at its edge. The tests of the method as it's run here weren't blind: the calculation, and our rules for which values count, were refined after results on those cases had been seen, though nothing was fitted to them. With earlier builds and no larger supercell, a blind test passed our mark on 28 levels of Ti to Cu, nearly all in tetrahedral semiconductors, whose depths were 0.18 eV from measured ones on average (21% of the mean depth), though both in gaps of over 3.5 eV were 0.8 eV too high. Formation energies were checked only for 8 interstitial 3d metals in Si, and were 0.43 eV (16%) from measured ones on average, and mostly too low.", "formation_energies": "They are VASP's, all lowered by 0.04 eV, which is our DFT code's difference from it on single points at a charge of −1, each with its own elements. That is because VASP's PAW files here are lighter."}, "values": {"host_band_gap_in_HSE06_eV": 9.56, "stable_charges": [2, 1, 0, -1, -3], "transition_levels": [{"charges": "+2/+1", "above_valence_band_eV": 0.31, "below_conduction_band_eV": 9.25}, {"charges": "+1/0", "above_valence_band_eV": 1.73, "below_conduction_band_eV": 7.84}, {"charges": "0/-1", "above_valence_band_eV": 4.17, "below_conduction_band_eV": 5.4}, {"charges": "-1/-3", "above_valence_band_eV": 9.34, "below_conduction_band_eV": 0.22}], "formation_energy_with_fermi_level_at_valence_band_top_eV": {"+2": -0.07, "+1": 0.24, "0": 1.97, "-1": 6.13, "-2": 16.12, "-3": 24.81}, "formation_energy_with_fermi_level_in_mid_gap_eV": 1.35, "growth_for_these_energies": {"favours_the_defect": "most", "chemical_potentials_from_elements_at_0_K_eV": {"Cu": -0.47, "Be": -4.85}, "in_equilibrium_with": ["solid CuO from the Materials Project"]}, "unpaired_electrons": {"+2": null, "+1": 2, "0": 1, "-1": 0, "-3": 0}, "capture_of_a_carrier": {"charge_before": 0, "captures": "electron", "zero_phonon_line_eV": 5.4, "relaxation_energy_eV": 1.1, "mean_phonon_energy_meV": 108, "huang_rhys_factor": 10.2, "classical_barrier_to_nonradiative_capture_eV": 4.22, "emission_peak_if_radiative_eV": 4.3, "emission_width_at_300_K_eV": 0.82}}, "bader_charges": {"method": "Bader's partition of r²SCAN's density in our DFT code, on VASP's structures and spins, in units of e. They are usually much smaller than formal charges.", "by_the_cell's_charge": {"+2": {"guest": 1.42, "atom_that_it_replaces": 1.76, "nearest_neighbours": [{"element": "O", "count": 5, "mean_charge": -1.4, "in_the_perfect_crystal": -1.76}]}, "+1": {"guest": 1.38, "atom_that_it_replaces": 1.76, "nearest_neighbours": [{"element": "O", "count": 4, "mean_charge": -1.49, "in_the_perfect_crystal": -1.76}]}, "0": {"guest": 1.17, "atom_that_it_replaces": 1.76, "nearest_neighbours": [{"element": "O", "count": 4, "mean_charge": -1.62, "in_the_perfect_crystal": -1.76}]}, "−1": {"guest": 0.66, "atom_that_it_replaces": 1.76, "nearest_neighbours": [{"element": "O", "count": 4, "mean_charge": -1.69, "in_the_perfect_crystal": -1.76}]}, "−3": {"guest": -0.68, "atom_that_it_replaces": 1.76, "nearest_neighbours": [{"element": "Be", "count": 3, "mean_charge": 1.72, "in_the_perfect_crystal": 1.76}, {"element": "O", "count": 4, "mean_charge": -1.74, "in_the_perfect_crystal": -1.76}]}}}, "second_code": {"method": "Our DFT code repeated the stable states in r²SCAN as single points on VASP's structures and spins, with its own PAW files and its own energies of the elements. It then searched each for a lower electronic state, with the spin free and the atoms held. The structures, the band edges, any change in a larger supercell and any hydrogen-like estimate are taken from the first calculation, so those aren't checked.", "levels_above_valence_band": {"(+2/+1)": {"VASP_eV": 0.31, "dft_eV": 0.33, "difference_as_percent_of_the_gap": 0.1}, "(+1/0)": {"VASP_eV": 1.73, "dft_eV": 1.73, "difference_as_percent_of_the_gap": 0.1}, "(0/−1)": {"VASP_eV": 4.17, "dft_eV": 4.24, "difference_as_percent_of_the_gap": 0.8}, "(−1/−3)": {"VASP_eV": 9.34, "dft_eV": 9.33, "difference_as_percent_of_the_gap": -0.1}}, "formation_energy_from_the_elements_in_mid_gap": {"VASP_eV": 5.78, "dft_eV": 5.73, "difference_as_percent": -0.8}, "search_by_charge": {"+2": "It found no state more than 0.05 eV lower.", "+1": "It found no state more than 0.05 eV lower.", "0": "It found no state more than 0.05 eV lower.", "−1": "It found no state more than 0.05 eV lower.", "−3": "It found no state more than 0.05 eV lower."}}, "g0w0": {"method": "Our DFT code ran G₀W₀ from r²SCAN, without spin–orbit coupling, on the host's own cell, with a k-mesh of 5×5×3, and on the defect's closed shells, with the supercell's 104 sites and one k-point. A closed shell's quasiparticle gives the level with the atoms held, and our own code corrects that for the cell's size, taking its charge as a point. VASP's energy of the relaxation that follows is added where an electron leaves, and subtracted where one arrives. A level that takes several electrons at once is the mean of its steps. These levels weren't converged in the cell's size or checked against measurements, and a d or f level can depend strongly on the functional from which G₀W₀ starts.", "host's_gap_eV": 11.27, "levels": {"(0/−1)": {"r²SCAN's_level_as_percent_of_HSE06's_gap": 44, "G₀W₀'s_level_above_its_valence_band_eV": 5.41, "as_percent_of_its_gap": 48, "steps": [{"from_charge": -1, "to_charge": 0, "G₀W₀'s_level_with_the_atoms_held_eV": 4.41, "r²SCAN's_relaxation_energy_eV": 1.03, "change_in_a_larger_supercell_eV": -0.03}]}, "(−1/−3)": {"r²SCAN's_level_as_percent_of_HSE06's_gap": 98, "G₀W₀'s_level_above_its_valence_band_eV": 10.44, "as_percent_of_its_gap": 93, "steps": [{"from_charge": -1, "to_charge": -2, "G₀W₀'s_level_with_the_atoms_held_eV": 12.14, "r²SCAN's_relaxation_energy_eV": 0.72, "change_in_a_larger_supercell_eV": -0.1}, {"from_charge": -3, "to_charge": -2, "G₀W₀'s_level_with_the_atoms_held_eV": 7.76, "r²SCAN's_relaxation_energy_eV": 1.92, "change_in_a_larger_supercell_eV": -0.12}]}}}}, "HSE06": {"method": {"name": "HSE06 supercell at one k-point, with the atoms relaxed from where r²SCAN left them after a search in PBEsol, and also from where the other hybrid did, and corrected for its size, with r²SCAN's changes of energy in a larger supercell of 224 atoms", "program": "Our DFT code, after the semilocal runs in VASP 6.6.1, with our own scripts for the search, the relaxations and the size correction", "known_error": "As it's run here, against 45 measured levels of 3d metals on a site (19 in Si or Ge), this method was 0.18 eV off on average, or 16% of the gap (101% at worst), where guessing mid-gap is 24% off. Any that it didn't find in the gap (7) count as at its edge. That missed our pass mark, since it often mistook the change from one guest to another. As it's run here, 30 levels of 3d metals were 0.18 eV from measured ones on average, or 21% of their mean depth. Any that it didn't find in the gap (5) count as at its edge. The tests of the method as it's run here weren't blind: the calculation, and our rules for which values count, were refined after results on those cases had been seen, though nothing was fitted to them."}, "values": {"host_band_gap_eV": 9.56, "stable_charges": [1, 0, -1, -3], "transition_levels": [{"charges": "+1/0", "above_valence_band_eV": 1.06, "below_conduction_band_eV": 8.51}, {"charges": "0/-1", "above_valence_band_eV": 4.17, "below_conduction_band_eV": 5.4}, {"charges": "-1/-3", "above_valence_band_eV": 9.28, "below_conduction_band_eV": 0.28}], "capture_of_a_carrier": {"charge_before": 0, "captures": "electron", "zero_phonon_line_eV": 5.4, "relaxation_energy_eV": 1.05, "mean_phonon_energy_meV": 110, "huang_rhys_factor": 9.6, "classical_barrier_to_nonradiative_capture_eV": 4.51, "emission_peak_if_radiative_eV": 4.35, "emission_width_at_300_K_eV": 0.81}}}, "DD-RSH-CAM": {"method": {"name": "DD-RSH-CAM supercell at one k-point, with the atoms relaxed from where r²SCAN left them after a search in PBEsol, and also from where the other hybrid did, and corrected for its size, with r²SCAN's changes of energy in a larger supercell of 224 atoms", "program": "Our DFT code, after the semilocal runs in VASP 6.6.1, with our own scripts for the search, the relaxations and the size correction", "known_error": "As it's run here, against 42 measured levels of 3d metals on a site (19 in Si or Ge), this method was 0.23 eV off on average, or 19% of the gap (89% at worst), where guessing mid-gap is 24% off. Any that it didn't find in the gap (7) count as at its edge. That missed our pass mark, since it often mistook the change from one guest to another. It gave no value for 3 more. As it's run here, 27 levels of 3d metals were 0.44 eV from measured ones on average, or 51% of their mean depth. We count that as a miss. Any that it didn't find in the gap (7) count as at its edge. It gave no value for 3 more, which may be the harder ones. The tests of the method as it's run here weren't blind: the calculation, and our rules for which values count, were refined after results on those cases had been seen, though nothing was fitted to them."}, "values": {"host_band_gap_eV": 11.66, "stable_charges": [2, 1, 0, -1, -3], "transition_levels": [{"charges": "+2/+1", "above_valence_band_eV": 0.77, "below_conduction_band_eV": 10.89}, {"charges": "+1/0", "above_valence_band_eV": 1.86, "below_conduction_band_eV": 9.8}, {"charges": "0/-1", "above_valence_band_eV": 6.59, "below_conduction_band_eV": 5.07}, {"charges": "-1/-3", "above_valence_band_eV": 10.9, "below_conduction_band_eV": 0.77}], "capture_of_a_carrier": {"charge_before": -1, "captures": "hole", "zero_phonon_line_eV": 6.59, "relaxation_energy_eV": 1.12, "mean_phonon_energy_meV": 113, "huang_rhys_factor": 9.9, "classical_barrier_to_nonradiative_capture_eV": 6.69, "emission_peak_if_radiative_eV": 5.47, "emission_width_at_300_K_eV": 0.85}}}}, "agreement": "The functionals r²SCAN, HSE06 and DD-RSH-CAM agree that this defect can turn positive (a donor level) or negative (an acceptor level), but not on its charges: in r²SCAN and DD-RSH-CAM it is stable at a charge of +2, +1, 0, −1 and −3; in HSE06 at +1, 0, −1 and −3. A level counts here however deep it is, and needn't dope the crystal. Of the levels that can be compared, (0/−1) differs most: r²SCAN, HSE06 and DD-RSH-CAM put it 44%, 44% and 57% of the way up their gaps, and differ by 13% of the gap. These results aren't independent: the hybrids start from r²SCAN's structures and spins, or from each other's, and try no other charge, and r²SCAN takes HSE06's band edges. At a charge of +2 the two hybrids ended in different structures. Each tried the other's only where its notes say so, and no value of r²SCAN's comes from either.", "formation_energy_from_the_elements_in_mid_gap": {"about": "The guest comes from its element at 0 K, and any atom that it replaces returns to its own, so no compound limits their chemical potentials. The Fermi level is in the middle of HSE06's gap, and each method has its own lowest charge there. The elements have r²SCAN's structures and magnetic orders in each method, but for weak moments and moves worth under 0.05 eV, and any change that r²SCAN found in a larger supercell is added in each. Unless it's noted otherwise, the r²SCAN and rev-vdW-DF2 values are VASP's, shifted by our DFT code's difference from it on single points in r²SCAN. The HSE06 value comes from the same code and supercells as its levels, with no dispersion forces. The rev-vdW-DF2 value comes from single points in VASP on r²SCAN's structures and spins, at each charge within 0.5 eV of the lowest in r²SCAN. HSE06's and rev-vdW-DF2's formation energies haven't been checked against measurements.", "r²SCAN": {"program": "VASP, shifted towards our DFT code", "charge": -1, "energy_eV": 5.73}, "HSE06": {"program": "our DFT code", "charge": -1, "energy_eV": 5.33, "by_charge_with_fermi_level_at_valence_band_top_eV": {"+1": 4.89, "0": 5.94, "−1": 10.11, "−3": 28.67}}, "rev-vdW-DF2": {"program": "VASP, shifted towards our DFT code", "charge": -1, "energy_eV": 5.73}, "agreement": {"on_the_sign": "they agree", "spread_eV": 0.4, "spread_as_percent_of_the_mean_size": 7}}, "explaining_quantities": {"about": "These are for the first supercell, and the charges that came out stable, except those whose energy is only an estimate. Each functional relaxes from the last one's structure, and stops once it's predicted to gain under 8 meV more (16 in r²SCAN, after its first step), so distances may be a few hundredths of an Å off its own minimum, or still the last one's. One k-point can split bonds that should be equal, by as much as 6% for a soft centre in a narrow gap, and so a splitting of that size doesn't show a real distortion. A guest's move off its site may be false too. Orbitals are Kohn–Sham ones at the supercell's one k-point, which misses the band edges, and count from that functional's own valence-band top with no correction for the cell's charge, so they aren't transition levels. The nearest atoms needn't all be bonded.", "host_band_edges_on_r²SCAN's_structure_with_the_mean_potentials_aligned": {"r²SCAN": {"valence_band_top_eV": 0.0, "conduction_band_bottom_eV": 8.57}, "HSE06": {"valence_band_top_eV": -0.89, "conduction_band_bottom_eV": 8.67}}, "host_static_permittivity_in_r²SCAN_principal_values": [6.7, 6.7, 7.5], "r²SCAN": {"moments_and_shares": "within VASP's atomic spheres", "nearest_atoms_of_the_replaced_atom_Å": {"O": [1.64, 1.64, 1.64, 1.65]}, "by_charge": {"+2": {"is_settled": false, "nearest_atoms_Å": {"O": [1.81, 1.83, 1.87, 1.89, 1.9]}, "guest_off_its_site_Å": 0.29, "largest_move_of_a_host_atom_Å": 0.54, "the_cell's_moment_μB": 1, "moment_on_the_guest_μB": 0.34, "highest_filled_orbital": {"eV": -0.23, "percent_on_the_guest": 11}, "lowest_empty_orbital": {"eV": 0.35, "percent_on_the_guest": 36}}, "+1": {"nearest_atoms_Å": {"O": [1.82, 1.82, 1.84, 1.87]}, "guest_off_its_site_Å": 0.15, "largest_move_of_a_host_atom_Å": 0.26, "the_cell's_moment_μB": 2, "moment_on_the_guest_μB": 0.95, "highest_filled_orbital": {"eV": 0.11, "percent_on_the_guest": 36}, "lowest_empty_orbital": {"eV": 0.88, "percent_on_the_guest": 53}}, "0": {"nearest_atoms_Å": {"O": [1.83, 1.89, 1.89, 1.89]}, "guest_off_its_site_Å": 0.04, "largest_move_of_a_host_atom_Å": 0.26, "the_cell's_moment_μB": 1, "moment_on_the_guest_μB": 0.7, "highest_filled_orbital": {"eV": 1.49, "percent_on_the_guest": 67}, "lowest_empty_orbital": {"eV": 2.31, "percent_on_the_guest": 75}}, "-1": {"nearest_atoms_Å": {"O": [1.92, 1.95, 1.95, 1.96]}, "guest_off_its_site_Å": 0.05, "largest_move_of_a_host_atom_Å": 0.32, "the_cell's_moment_μB": 0, "highest_filled_orbital": {"eV": 3.9, "percent_on_the_guest": 88}, "lowest_empty_orbital": {"eV": 8.84, "percent_on_the_guest": 15}}, "-3": {"nearest_atoms_Å": {"O": [1.97, 1.99, 2.29, 2.32], "Be": [2.08, 2.17, 2.4]}, "guest_off_its_site_Å": 0.17, "largest_move_of_a_host_atom_Å": 0.82, "the_cell's_moment_μB": 0, "highest_filled_orbital": {"eV": 5.53, "percent_on_the_guest": 36}, "lowest_empty_orbital": {"eV": 9.12, "percent_on_the_guest": 27}}}}, "HSE06": {"moments_and_shares": "Hirshfeld's and Voronoi's, in our DFT code", "nearest_atoms_of_the_replaced_atom_Å": {"O": [1.64, 1.64, 1.64, 1.65]}, "by_charge": {"+1": {"nearest_atoms_Å": {"O": [1.81, 1.82, 1.83, 1.86]}, "guest_off_its_site_Å": 0.15, "largest_move_of_a_host_atom_Å": 0.25, "the_cell's_moment_μB": 2, "moment_on_the_guest_μB": 1.07, "highest_filled_orbital": {"eV": -0.19, "percent_on_the_guest": 10}, "lowest_empty_orbital": {"eV": 2.11, "percent_on_the_guest": 52}}, "0": {"nearest_atoms_Å": {"O": [1.84, 1.89, 1.89, 1.89]}, "guest_off_its_site_Å": 0.04, "largest_move_of_a_host_atom_Å": 0.26, "the_cell's_moment_μB": 1, "moment_on_the_guest_μB": 0.79, "highest_filled_orbital": {"eV": 0.74, "percent_on_the_guest": 40}, "lowest_empty_orbital": {"eV": 4.34, "percent_on_the_guest": 75}}, "-1": {"nearest_atoms_Å": {"O": [1.92, 1.95, 1.95, 1.95]}, "guest_off_its_site_Å": 0.05, "largest_move_of_a_host_atom_Å": 0.32, "the_cell's_moment_μB": 0, "highest_filled_orbital": {"eV": 3.38, "percent_on_the_guest": 78}, "lowest_empty_orbital": {"eV": 9.92, "percent_on_the_guest": 8}}, "-3": {"nearest_atoms_Å": {"O": [1.95, 1.99, 2.3, 2.33], "Be": [2.11, 2.17, 2.42]}, "guest_off_its_site_Å": 0.14, "largest_move_of_a_host_atom_Å": 0.81, "the_cell's_moment_μB": 0, "highest_filled_orbital": {"eV": 5.87, "percent_on_the_guest": 25}, "lowest_empty_orbital": {"eV": 10.15, "percent_on_the_guest": 10}}}}, "DD-RSH-CAM": {"moments_and_shares": "Hirshfeld's and Voronoi's, in our DFT code", "nearest_atoms_of_the_replaced_atom_Å": {"O": [1.64, 1.64, 1.64, 1.65]}, "by_charge": {"+2": {"nearest_atoms_Å": {"O": [1.8, 1.8, 1.81, 1.82]}, "guest_off_its_site_Å": 0.1, "largest_move_of_a_host_atom_Å": 0.58, "the_cell's_moment_μB": 1, "moment_on_the_guest_μB": 1.38, "highest_filled_orbital": {"eV": -0.29, "percent_on_the_guest": 0}, "lowest_empty_orbital": {"eV": 4.26, "percent_on_the_guest": 3}}, "+1": {"nearest_atoms_Å": {"O": [1.8, 1.8, 1.8, 1.83]}, "guest_off_its_site_Å": 0.14, "largest_move_of_a_host_atom_Å": 0.22, "the_cell's_moment_μB": 2, "moment_on_the_guest_μB": 1.4, "highest_filled_orbital": {"eV": -0.29, "percent_on_the_guest": 0}, "lowest_empty_orbital": {"eV": 5.28, "percent_on_the_guest": 66}}, "0": {"nearest_atoms_Å": {"O": [1.85, 1.89, 1.89, 1.89]}, "guest_off_its_site_Å": 0.02, "largest_move_of_a_host_atom_Å": 0.26, "the_cell's_moment_μB": 1, "moment_on_the_guest_μB": 0.9, "highest_filled_orbital": {"eV": 0.21, "percent_on_the_guest": 18}, "lowest_empty_orbital": {"eV": 9.41, "percent_on_the_guest": 79}}, "-1": {"nearest_atoms_Å": {"O": [1.94, 1.95, 1.95, 1.96]}, "guest_off_its_site_Å": 0.03, "largest_move_of_a_host_atom_Å": 0.32, "the_cell's_moment_μB": 0, "highest_filled_orbital": {"eV": 2.79, "percent_on_the_guest": 72}, "lowest_empty_orbital": {"eV": 12.12, "percent_on_the_guest": 7}}, "-3": {"nearest_atoms_Å": {"O": [1.94, 1.99, 2.3, 2.33], "Be": [2.12, 2.16]}, "guest_off_its_site_Å": 0.12, "largest_move_of_a_host_atom_Å": 0.79, "the_cell's_moment_μB": 0, "highest_filled_orbital": {"eV": 6.61, "percent_on_the_guest": 24}, "lowest_empty_orbital": {"eV": 12.33, "percent_on_the_guest": 3}}}}}, "structure": {"host": {"relaxed_in": "r²SCAN", "relaxed_by": "our DFT code", "cell": {"a": 2.691, "c": 4.371}, "sites": [["Be", "2b", "1/3", "2/3", 0], ["O", "2b", "1/3", "2/3", 0.3777]], "starting_structure": "a measured one from the Crystallography Open Database"}, "defect_in_r²SCAN": {"supercell_vectors_Å": [[6.727, 6.991, 0.0], [-2.691, 9.321, 0.0], [4.036, 2.33, 8.741]], "the_16_nearest_atoms_from_the_guest_by_charge_Å": {"+2, not settled": [["O", 1.61, -0.8, -0.25], ["O", -1.63, -0.79, -0.25], ["O", -0.01, 0.06, 1.87], ["O", -0.01, 1.87, -0.26], ["O", -0.01, 0.06, -1.9], ["Be", 1.47, -0.76, -1.9], ["Be", -1.49, -0.76, -1.91], ["Be", -0.01, 1.76, -1.91], ["Be", 1.37, -2.34, 0.32], ["Be", -1.4, -2.33, 0.31], ["Be", 2.81, 0.09, 0.32], ["Be", -2.82, 0.11, 0.32], ["Be", 1.4, 2.46, 0.32], ["Be", -1.42, 2.48, 0.32], ["Be", 1.38, -0.73, 2.46], ["Be", -1.4, -0.72, 2.46]], "+1": [["O", -1.58, -0.79, -0.45], ["O", 1.58, -0.78, -0.45], ["O", 0.0, 1.79, -0.44], ["O", 0.0, 0.07, 1.87], ["O", 0.0, 0.07, -2.5], ["Be", -1.42, -0.73, -2.11], ["Be", 1.42, -0.73, -2.11], ["Be", 0.0, 1.68, -2.11], ["Be", 1.39, -2.32, 0.15], ["Be", -1.4, -2.32, 0.15], ["Be", -2.79, 0.09, 0.15], ["Be", 2.8, 0.08, 0.15], ["Be", 1.4, 2.44, 0.15], ["Be", 1.39, -0.72, 2.34], ["Be", -1.39, -0.72, 2.35], ["Be", -1.39, 2.46, 0.15]], "0": [["O", 0.0, 0.0, 1.83], ["O", 0.0, 1.8, -0.55], ["O", -1.56, -0.9, -0.55], ["O", 1.56, -0.9, -0.55], ["O", 0.0, 0.0, -2.59], ["Be", 0.0, 1.62, -2.16], ["Be", -1.4, -0.81, -2.16], ["Be", 1.4, -0.81, -2.16], ["Be", 1.36, 2.38, 0.04], ["Be", 1.38, -2.37, 0.04], ["Be", -2.75, -0.01, 0.04], ["Be", 2.75, -0.02, 0.04], ["Be", -1.36, 2.39, 0.04], ["Be", -1.4, -2.37, 0.04], ["Be", 1.37, -0.79, 2.26], ["Be", 0.0, 1.58, 2.26]], "-1": [["O", -0.01, -0.01, 1.92], ["O", -0.02, 1.82, -0.69], ["O", 1.57, -0.93, -0.69], ["O", -1.59, -0.92, -0.68], ["Be", 1.33, -0.79, 2.19], ["Be", -0.01, 1.55, 2.19], ["Be", -1.36, -0.79, 2.19], ["Be", 1.33, 2.34, -0.06], ["Be", 2.7, -0.03, -0.06], ["Be", 1.35, -2.35, -0.06], ["Be", -1.35, 2.35, -0.06], ["Be", -2.72, -0.02, -0.06], ["Be", -1.39, -2.35, -0.06], ["Be", -0.01, 1.58, -2.24], ["Be", -1.38, -0.8, -2.23], ["Be", 1.37, -0.8, -2.25]], "-3": [["O", -1.69, -0.78, -0.63], ["O", -0.2, 1.87, -0.66], ["Be", 1.06, -0.61, 1.68], ["Be", 2.16, 0.11, 0.03], ["O", 1.78, -1.02, -1.0], ["O", -0.23, 0.11, 2.31], ["Be", 1.15, -2.1, -0.04], ["Be", 1.16, 2.36, -0.01], ["Be", -1.49, -2.22, -0.02], ["O", -0.14, 0.08, -2.74], ["Be", -1.51, -0.71, -2.19], ["Be", -0.15, 1.66, -2.2], ["Be", 1.28, -0.75, -2.36], ["Be", -0.16, 1.67, 2.26], ["Be", -1.55, -0.71, 2.26], ["Be", -1.49, 2.44, -0.02]]}}}, "notes": {"on all the methods": ["Charges from +3 to −3 were calculated, in a supercell of 104 atoms whose images lie 9.7 Å apart. There, at one mean-value k-point, away from Γ, VASP relaxed 76 defect structures with PBEsol, and then, with r²SCAN, the best at each charge that the defect held. A relaxation stops, often at its first step in the second functional, once it is predicted to gain under 4 meV more in the first or 8 meV in the second (16 after its first step), and that gain is counted. One that runs out of steps may have up to 50 meV left. The size correction (after Kumagai and Oba) uses a static permittivity of 6.7 to 7.5 by axis. Of the structures in PBEsol, 36 began from random distortions, at charges of +2, +1, 0, −1 and −3. Where PBEsol left other forms near the best there, the lowest few were relaxed in r²SCAN too. Last, nine in PBEsol began from the best structure of a nearby charge. That stage found no clearly lower state that is counted. Since the first supercell's size can decide between close structures, one more of them, at a charge of −3, was relaxed in r²SCAN in a larger one too. No clearly lower state came of that.", "Only the nearest neighbours are listed, so longer bonds may be left out.", "Every value leaves out spin–orbit coupling, which in r²SCAN hardly changes the host's gap.", "The host was relaxed with its symmetry kept. On a coarser k-mesh that both codes took, VASP's gap with the supercell's PAW files differs from our DFT code's in HSE06 by +0.000 eV (+0.0%), and in DD-RSH-CAM by −0.006 eV (−0.1%).", "DD-RSH-CAM's share of exact exchange comes from the electronic permittivity in r²SCAN, and wasn't made self-consistent. Fitted to the screening in the random-phase approximation on r²SCAN's bands, its inverse range is 1.55 Å⁻¹.", "The search can still miss a lower structure. In 91 settled defects of a random sample, twelve further random starting structures at each charge that they held lowered the least energy at some Fermi level by over 0.1 eV in 11, in r²SCAN's first supercell. The median of those falls was 0.4 eV (17% of the gap), and the largest 1.9 eV. Counting unstable charges too, 27 of 424 states fell by over 0.1 eV. This record's values include no such further random structures.", "To scale any error here, 0.1 eV is 1% of this crystal's gap in HSE06. The tests and other runs of ours that the methods' notes cite mostly used earlier builds of the programs."], "on r²SCAN": ["Aligned by the mean electrostatic potential, HSE06's valence-band top lies 0.89 eV below r²SCAN's, and its conduction-band bottom 0.10 eV above r²SCAN's, whose gap is 8.57 eV with the supercell's settings. Unless it is said below, a deep level stays put while those edges move, so its depth changes by that edge's shift.", "With r²SCAN, VASP also relaxed the states that are stable or nearly so in a larger supercell, of 224 atoms whose images lie 12.5 Å apart, and corrected them likewise. That changed their energies by −0.09 eV at +2, −0.03 eV at +1, −0.05 eV at 0, −0.08 eV at −1, −0.18 eV at −2 and −0.30 eV at −3. The results include those changes, while the structures and the relaxation that follows a capture are the first cell's. Any other charge takes the change of the nearest one that was repeated. Counting from the valence-band top, the first cell alone gave (+2/+1) at 0.25 eV; (+1/0) at 1.74 eV; (0/−1) at 4.20 eV; (−1/−3) at 9.45 eV. A still larger cell might move (−1/−3) by up to as much again, either way.", "The level (−1/−3) takes more than one electron at once (negative U), and there the charge −2 lies 0.64 eV higher.", "At a charge of −1, it has 4 O at 1.92 to 1.96 Å, where Be had 4 O at 1.64 Å. At a charge of 0, with one unpaired electron and 72% of the atoms' spin on one Cu, it has 4 O at 1.83 to 1.89 Å, where Be had 4 O at 1.64 Å. At a charge of +1, with two unpaired electrons and 50% of the atoms' spin on one Cu, it has 4 O at 1.82 to 1.87 Å, where Be had 4 O at 1.64 Å. At a charge of −3, it has 4 O at 1.97 to 2.32 Å and 3 Be at 2.08 to 2.40 Å, where Be had 4 O at 1.64 Å, and 2 O atoms have moved 0.7 to 0.8 Å away from the defect's site. At a charge of +2, with one unpaired electron and 63% of the atoms' spin on one Cu and one O, it has 5 O at 1.81 to 1.90 Å, where Be had 4 O at 1.64 Å, and lies 0.3 Å off the site.", "At a charge of 0 the defect can capture an electron from the conduction-band bottom, which frees 5.40 eV. The atoms then move, by 1.2 amu^½ Å in mass-weighted distance, and give 1.10 eV to phonons, so the emission peaks at 4.30 eV. Of that relaxation, 0.43 eV is the correction for the cell's size, mostly for the ions' polarisation beyond it. The motion and its forces are only those within the cell. By the forces that set off that motion, the phonons' mean energy is 108 meV, and so the Huang–Rhys factor is 10. That makes the band 0.81 eV wide at half its height in the cold, and 0.82 eV at 300 K. The two states' parabolas cross 4.2 eV up, which is the classical barrier to capture without light. Any error in HSE06's gap passes into these energies. Stiff modes rule the phonons' mean energy, so the Huang–Rhys factor is a lower bound. This isn't the light of a transition within Cu's own d or f shells, which wasn't calculated. In our tests of an earlier version of this method in GaN, emission peaks were 0.15 to 0.9 eV too low, or 4 to 26% of its gap.", "Where Cu has a partly filled d or f shell, its levels are less sure, since r²SCAN misplaces such a shell. The spin isn't settled, since in the first supercell, with three unpaired electrons the charge of +2 lies only about 0.04 eV higher than with one. That near the conduction-band bottom, and at so high a charge, (−1/−3) may not lie in the gap at all, given the error of the correction for the cell's size.", "With the Fermi level at the valence-band top, the formation energy is 1.28 eV at a charge of +3. By these runs that charge is never stable, and in a larger cell the defect may not keep it.", "O₂ is taken as no richer than at 1000 K and 1 bar, and all else is at 0 K. With the Fermi level less than 0.03 eV above the valence-band top, or less than 3.43 eV below the conduction-band bottom, its energy is below zero, so it would form until it had pushed the Fermi level back.", "The size correction reaches 2.3 eV in the first supercell, so the energy at a charge of −3 is less sure. The level (+2/+1) lies inside r²SCAN's own valence band, and would leave the gap if it moved with that edge to HSE06's. By this method, the last hole at a charge of +2 is bound hardly more deeply, if at all, than one that traps itself in the perfect crystal, which gains 0.62 eV with its self-interaction avoided. So it may belong or pass to the host, and that charge may not be stable. HSE06 often makes so wide a gap too narrow, by a few tenths of an eV or, in the widest, by over 2 eV, so levels may lie further from one edge or both than is given, and one just inside the true gap may be missed. The edges' error also passes into the formation energies of charged states, and of those with a shallow or localised carrier.", "The chemical potentials rest on energies at 0 K in r²SCAN, by our DFT code, of the elements, the host and any competing phases, each relaxed within its symmetry and searched for lower magnetic states in small cells. Those phases were picked from lists of known and predicted crystals by earlier calculations and learned potentials' estimates, so one may have been missed. Unmeasured cells that seem to be only the host with a little of the guest weren't counted.", "The formation energy depends only on the difference between the two chemical potentials, and other pairs may give the same."], "on HSE06": ["Our DFT code then relaxed the perfect cell and ten of the defect's structures in HSE06, on the same lattice. The perfect cell's atoms hardly moved. The valence-band top and the gap of 9.56 eV are HSE06's by our DFT code for the crystal's own cell, whose atoms were relaxed likewise, but on a k-mesh and with its symmetry kept. That hardly changed the gap.", "At each structure's end our DFT code searched for a lower electronic state, with the net spin free. The atoms were held in that search, so it can miss a state that is lower only once they have moved. For the states that count it found none more than 0.03 eV lower.", "At a charge of +2 the defect was also relaxed from the structure and spin that it has in DD-RSH-CAM, which gave no clearly lower state that it holds tightly.", "With r²SCAN, VASP also relaxed the states that are stable or nearly so in a larger supercell, of 224 atoms whose images lie 12.5 Å apart, and corrected them likewise. That changed their energies by −0.09 eV at +2, −0.03 eV at +1, −0.05 eV at 0, −0.08 eV at −1, −0.18 eV at −2 and −0.30 eV at −3. HSE06 wasn't run in that cell, and its energies at those charges are given the same changes. A still larger cell might move a level by up to as much again, either way. Any other charge takes the change of the nearest one that was repeated.", "As the Fermi level rises through the gap, the defect's charge goes from +1 to 0, then −1, then −3. (+1/0) lies 1.06 eV above the valence-band top and 8.51 eV below the conduction-band bottom. (0/−1) lies 4.17 eV above the valence-band top and 5.40 eV below the conduction-band bottom. (−1/−3) lies 9.28 eV above the valence-band top and 0.28 eV below the conduction-band bottom. It takes more than one electron at once (negative U), and there the charge −2 lies 0.64 eV higher.", "Counting from the valence-band top, the study from r²SCAN's energies, in the same gap, has (+2/+1) at 0.31 eV; (+1/0) at 1.72 eV; (0/−1) at 4.17 eV; (−1/−3) at 9.34 eV.", "At a charge of −1, it has 4 O at 1.92 to 1.95 Å, where Be had 4 O at 1.64 Å. At a charge of 0, with one unpaired electron and 78% of the atoms' spin on one Cu, it has 4 O at 1.84 to 1.89 Å, where Be had 4 O at 1.64 Å. At a charge of +1, with two unpaired electrons and 53% of the atoms' spin on one Cu, it has 4 O at 1.81 to 1.86 Å, where Be had 4 O at 1.64 Å. At a charge of −3, it has 4 O at 1.95 to 2.33 Å and 2 Be at 2.11 to 2.17 Å, where Be had 4 O at 1.64 Å, and 2 O atoms have moved 0.7 to 0.8 Å away from the defect's site.", "The defect's own relaxation in HSE06 gained 0.12 eV at +3, 0.03 eV at +2, 0.01 eV at +1, 0.01 eV at 0, 0.01 eV at −1, 0.05 eV at −2 and 0.03 eV at −3.", "At a charge of 0 the defect can capture an electron from the conduction-band bottom, which frees 5.40 eV. The atoms then move, by 1.1 amu^½ Å in mass-weighted distance, and give 1.05 eV to phonons, so the emission peaks at 4.35 eV. Of that relaxation, 0.43 eV is the correction for the cell's size, mostly for the ions' polarisation beyond it. The motion and its forces are only those within the cell. By the forces that set off that motion, the phonons' mean energy is 110 meV, and so the Huang–Rhys factor is 9.6. That makes the band 0.80 eV wide at half its height in the cold, and 0.81 eV at 300 K. The two states' parabolas cross 4.5 eV up, which is the classical barrier to capture without light. Any error in HSE06's gap passes into these energies. Stiff modes rule the phonons' mean energy, so the Huang–Rhys factor is a lower bound. This isn't the light of a transition within Cu's own d or f shells, which wasn't calculated. This hybrid's light, as it's calculated here, wasn't checked against measurement.", "Where Cu has a partly filled d or f shell, its levels are less sure, since its starting structures and spins come from semilocal functionals, and a hybrid too can misplace such a shell. That near the conduction-band bottom, and at so high a charge, (−1/−3) may not lie in the gap at all, given the error of the correction for the cell's size.", "HSE06 often makes so wide a gap too narrow, by a few tenths of an eV or, in the widest, by over 2 eV, so levels may lie further from one edge or both than is given, and one just inside the true gap may be missed."], "on DD-RSH-CAM": ["Our DFT code then relaxed the perfect cell and ten of the defect's structures in DD-RSH-CAM, on the same lattice. The perfect cell's atoms hardly moved. The valence-band top and the gap of 11.66 eV are DD-RSH-CAM's by our DFT code for the crystal's own cell, whose atoms were relaxed likewise, but on a k-mesh and with its symmetry kept. That narrowed the gap by 0.01 eV. DD-RSH-CAM's share of exact exchange falls from 100% at short range to 34% at long range, which is the inverse of the crystal's electronic permittivity, and is half way between at 0.3 Å.", "At each structure's end our DFT code searched for a lower electronic state, with the net spin free. The atoms were held in that search, so it can miss a state that is lower only once they have moved. For the states that count it found none more than 0.03 eV lower.", "At a charge of +2 the defect was also relaxed from the structure and spin that it has in HSE06, which gave no clearly lower state that it holds tightly.", "With r²SCAN, VASP also relaxed the states that are stable or nearly so in a larger supercell, of 224 atoms whose images lie 12.5 Å apart, and corrected them likewise. That changed their energies by −0.09 eV at +2, −0.03 eV at +1, −0.05 eV at 0, −0.08 eV at −1, −0.18 eV at −2 and −0.30 eV at −3. DD-RSH-CAM wasn't run in that cell, and its energies at those charges are given the same changes. A still larger cell might move a level by up to as much again, either way. Any other charge takes the change of the nearest one that was repeated.", "As the Fermi level rises through the gap, the defect's charge goes from +2 to +1, then 0, then −1, then −3. (+2/+1) lies 0.77 eV above the valence-band top and 10.89 eV below the conduction-band bottom. (+1/0) lies 1.86 eV above the valence-band top and 9.80 eV below the conduction-band bottom. (0/−1) lies 6.59 eV above the valence-band top and 5.07 eV below the conduction-band bottom. (−1/−3) lies 10.90 eV above the valence-band top and 0.77 eV below the conduction-band bottom. It takes more than one electron at once (negative U), and there the charge −2 lies 0.68 eV higher.", "Counting from the valence-band top, the study from r²SCAN's energies, in HSE06's gap of 9.6 eV, has (+2/+1) at 0.31 eV; (+1/0) at 1.72 eV; (0/−1) at 4.17 eV; (−1/−3) at 9.34 eV. That puts (+2/+1) 9.25 eV, (+1/0) 7.84 eV, (0/−1) 5.40 eV and (−1/−3) 0.23 eV below HSE06's conduction-band bottom.", "At a charge of −1, it has 4 O at 1.95 Å, where Be had 4 O at 1.64 Å. At a charge of 0, with one unpaired electron and 90% of the atoms' spin on one Cu, it has 4 O at 1.85 to 1.89 Å, where Be had 4 O at 1.64 Å. At a charge of +1, with two unpaired electrons and 70% of the atoms' spin on one Cu, it has 4 O at 1.80 to 1.83 Å, where Be had 4 O at 1.64 Å. At a charge of −3, it has 4 O at 1.94 to 2.33 Å and 2 Be at 2.12 to 2.16 Å, where Be had 4 O at 1.64 Å, and 2 O atoms have moved 0.7 to 0.8 Å away from the defect's site. At a charge of +2, with one unpaired electron and 80% of the atoms' spin on one Cu and one O, it has 4 O at 1.81 Å, where Be had 4 O at 1.64 Å.", "The defect's own relaxation in DD-RSH-CAM gained 0.83 eV at +3, 0.76 eV at +2, 0.09 eV at +1, 0.02 eV at 0, 0.02 eV at −1, 0.09 eV at −2 and 0.10 eV at −3.", "At a charge of −1 the defect can capture a hole from the valence-band top, which frees 6.59 eV. The atoms then move, by 0.9 amu^½ Å in mass-weighted distance, and give 1.12 eV to phonons, so the emission peaks at 5.47 eV. Of that relaxation, 0.46 eV is the correction for the cell's size, mostly for the ions' polarisation beyond it. The motion and its forces are only those within the cell. By the forces that set off that motion, the phonons' mean energy is 113 meV, and so the Huang–Rhys factor is 9.9. That makes the band 0.84 eV wide at half its height in the cold, and 0.85 eV at 300 K. The two states' parabolas cross 6.7 eV up, which is the classical barrier to capture without light. Any error in DD-RSH-CAM's gap passes into these energies. Stiff modes rule the phonons' mean energy, so the Huang–Rhys factor is a lower bound. This isn't the light of a transition within Cu's own d or f shells, which wasn't calculated. This hybrid's light, as it's calculated here, wasn't checked against measurement.", "Where Cu has a partly filled d or f shell, its levels are less sure, since its starting structures and spins come from semilocal functionals, and a hybrid too can misplace such a shell.", "In the study in r²SCAN, the last hole at a charge of +2 is bound hardly more deeply, if at all, than one that traps itself in the perfect crystal, which gains 0.62 eV with its self-interaction avoided. So it may belong or pass to the host, and that charge may not be stable. In our tests on oxides of Zn, Cd or main-group metals, DD-RSH-CAM's gap was usually wider than the measured one, in nine of them by 0.7 eV on average. So this gap may be too wide, and levels may lie nearer one edge or both than is given.", "The search can miss holes that are trapped on separate anions, and the hybrid was given a further start for them only where its notes say so, on one choice of atoms. So a state with several holes may lie lower than any here, by some tenths of an eV or more, which would move or add levels on the valence band's side."]}, "run_times": ["HSE06 single point, with a search for lower states, in our DFT code, 2 runs (104 atoms): 123 to 141 s each on 8 vCPUs (AMD EPYC, Intel Xeon).", "HSE06 relaxation, with a search for lower states, in our DFT code, 11 runs (104 atoms): 61 to 3,091 s each on 8 vCPUs (AMD EPYC, Intel Xeon).", "HSE06 band edges of the host in our DFT code, 2 runs (4 atoms): 5 to 6 s each on 16 vCPUs (AMD EPYC).", "HSE06 relaxation of the host's own cell in our DFT code (4 atoms): 7 s on 8 vCPUs (AMD EPYC).", "DD-RSH-CAM single point, with a search for lower states, in our DFT code, 2 runs (104 atoms): 230 to 1,908 s each on 8 vCPUs (AMD EPYC, Intel Xeon).", "DD-RSH-CAM relaxation, with a search for lower states, in our DFT code, 11 runs (104 atoms): 119 to 8,379 s each on 8 vCPUs (AMD EPYC, Intel Xeon).", "DD-RSH-CAM band edges of the host in our DFT code (4 atoms): 6 s on 16 vCPUs (AMD EPYC).", "DD-RSH-CAM relaxation of the host's own cell in our DFT code (4 atoms): 14 s on 8 vCPUs (AMD EPYC).", "DD-RSH-CAM band edges of the host in our DFT code (4 atoms): 28 s on 8 vCPUs (Intel Xeon).", "HSE06 single point of a reference in our DFT code, 2 runs (1 to 2 atoms): 10 to 38 s each on 8 vCPUs (AMD EPYC).", "r²SCAN single point, with a search for lower states, in our DFT code, 6 runs (104 atoms): 68 to 197 s each on 8 vCPUs (Intel Xeon).", "r²SCAN single point of a reference in our DFT code, 2 runs (1 to 2 atoms): 3 to 4 s each on 8 vCPUs (AMD EPYC).", "G₀W₀ of the host in our DFT code (4 atoms): 12 s on 16 vCPUs (Intel Xeon).", "G₀W₀ of a doped supercell in our DFT code, 2 runs (104 atoms): 46 to 50 s each on 16 vCPUs (AMD EPYC)."]}